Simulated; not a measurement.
{"material": "amorphous La₀.₇Nb₀.₃O₁.₈ on monolayer MoS₂", "family": "amorphous insulators on monolayer channels", "design": {"channel": "MoS2", "host": "La", "guest": "Nb", "share": 0.3, "nitrogen": 0}, "what": "one periodic stack of amorphous La₀.₇Nb₀.₃O₁.₈ and monolayer MoS₂, with two interfaces", "formula": "La25Mo12Nb11H8O69S24", "method": "A stack is periodic, with one perfect trigonal prismatic sheet of 12 formula units between the two faces of a film of the insulator. The film was melted and quenched alone by the learned potential PET-MAD, with every mass set to 25 u, and four hydrogens on each face, which extra anions balance (two H₂O in an oxide). Restraints kept it within 21 Å, the anions apart, and each hydrogen on an anion near its face. That potential, with D3's dispersion, laid the sheet on the film and set the stack's height. Then r²SCAN+rVV10 relaxed its atoms for up to about eight steps at Γ, and r²SCAN at one other k-point lined up the sheet and the film's middle by the potentials at their atoms. The insulator's edges are medians over 6 cells of the glass alone, which PET-MAD quenched and r²SCAN relaxed. They are from PBE0 with 1/ε∞ of exact exchange, in one snapshot of PET-MAD's zero-point and 300 K vibrations. The sheet is cut from the 2H crystal, as r²SCAN+rVV10 relaxes that. Its edges are the free sheet's in HSE06, each moved as spin–orbit coupling moves r²SCAN's. The code is our DFT code, but for the crystal, the spin–orbit shifts and the glass's ε∞, which are VASP's.", "check_against_measurements": {"summary": "This method failed its check, against 20 barriers for holes by photoemission on MoS₂ and WS₂ of one or more layers. A change of insulator was 1.31 eV off (root mean square), where 0.5 was allowed and predicting no change gives 1.28. The values were 1.0 eV off, and the worst, one each of TiO₂ and ZnO, 2.5 eV. Three changes of channel on silica were 0.95 eV off, against 0.57. Six conduction edges by internal photoemission were from 0.4 eV too low to 1.4 eV too high. These figures are from before hydrogen was tethered to the anions in the melt. The channel's gap, which the barrier for electrons subtracts, is unchecked, as are the density, the permittivity and the bonds.", "properties": {}}, "caveats": ["The barriers rest on the dipoles of the film's faces, which the potential and the assumed amount of hydrogen set, and the standard errors leave that out. The potential feels no long-range field, and nothing keeps a film unpolarised. So a stack's barriers are for the film's middle, between faces whose own can differ by 2 eV. An insulator that is grown on a sheet may meet it quite differently, and its screening of the sheet's gap isn't included.", "A stack has a gap if r²SCAN gives it over 0.3 eV at its one k-point. The others are averaged in, and the mean is unsound if they are the majority.", "By our own rule, a cell is partly crystallised if its cations' strongest Bragg peak is over half a perfect crystal's. Glassy ones have 0.15 to 0.4 of it, and some lie between.", "The hybrid's gaps of these glasses can miss those of real films by about 2 eV either way. Silica's is 9.9 eV against a measured 8.9 (Afanas'ev and Stesmans, 2000).", "The quick quench leaves defects in some films, such as molecules of water, or silicon with under four anions."], "this_stack": {"electron_barrier_ev": 2.907, "hole_barrier_ev": 0.383, "r2scan_gap_at_one_k_point_ev": 1.438}, "mean_of_all_stacks": {"electron_barrier_ev": 3.017, "hole_barrier_ev": 0.274, "percent_with_a_gap": 100.0}, "partly_crystallised": false, "strongest_bragg_peak_of_the_cations": 0.393, "closest_pair_across_without_hydrogen": {"atoms": "S–O", "angstrom": 2.93}, "hydrogens_on_no_anion": 0, "oxygens_with_two_or_more_hydrogens": 1, "quench_ps": 15.0, "structure_from_learned_potential": {"lattice_angstrom": [[11.0, 0.0, 0.0], [-5.5, 9.526, 0.0], [0.0, 0.0, 24.363]], "sites_fractional": [["Mo", 0.1936, 0.6784, 0.0598], ["S", 0.8599, 0.3451, 0.9958], ["S", 0.8607, 0.3422, 0.1234], ["Mo", 0.3606, 0.0113, 0.0594], ["S", 0.0251, 0.6757, 0.9969], ["S", 0.0278, 0.6788, 0.1245], ["Mo", 0.1929, 0.1764, 0.0593], ["S", 0.8623, 0.8455, 0.9957], ["S", 0.86, 0.8462, 0.1231], ["Mo", 0.3596, 0.5116, 0.0582], ["S", 0.0276, 0.179, 0.9949], ["S", 0.0266, 0.1784, 0.1227], ["Mo", 0.526, 0.8465, 0.0574], ["S", 0.1921, 0.5124, 0.9953], ["S", 0.1943, 0.5116, 0.1229], ["Mo", 0.5277, 0.3429, 0.0607], ["S", 0.1936, 0.0104, 0.9956], ["S", 0.1953, 0.0119, 0.1232], ["Mo", 0.6946, 0.6793, 0.0589], ["S", 0.3628, 0.3415, 0.997], ["S", 0.3598, 0.3463, 0.1224], ["Mo", 0.86, 0.012, 0.0587], ["S", 0.5278, 0.678, 0.9941], ["S", 0.5269, 0.6812, 0.12], ["Mo", 0.6934, 0.1776, 0.0592], ["S", 0.3575, 0.8454, 0.9948], ["S", 0.3618, 0.8456, 0.1227], ["Mo", 0.8607, 0.5101, 0.0608], ["S", 0.5272, 0.1785, 0.9961], ["S", 0.5276, 0.1771, 0.1241], ["Mo", 0.0276, 0.8445, 0.0599], ["S", 0.6937, 0.5096, 0.997], ["S", 0.6923, 0.5125, 0.1242], ["Mo", 0.027, 0.3451, 0.0591], ["S", 0.6939, 0.0125, 0.9939], ["S", 0.6922, 0.0105, 0.122], ["La", 0.9684, 0.2212, 0.8444], ["La", 0.0341, 0.1158, 0.421], ["O", 0.5982, 0.5929, 0.5337], ["La", 0.7365, 0.8122, 0.484], ["O", 0.1092, 0.086, 0.5878], ["La", 0.6708, 0.7672, 0.3423], ["O", 0.3193, 0.4319, 0.8887], ["O", 0.5221, 0.616, 0.8108], ["O", 0.2553, 0.5947, 0.3223], ["O", 0.9568, 0.5506, 0.388], ["O", 0.3566, 0.0819, 0.7446], ["O", 0.7338, 0.1139, 0.8368], ["O", 0.5185, 0.9276, 0.7575], ["O", 0.1202, 0.8644, 0.6506], ["Nb", 0.0658, 0.5151, 0.4738], ["O", 0.0605, 0.752, 0.2938], ["O", 0.8468, 0.4191, 0.4768], ["O", 0.1041, 0.3288, 0.2608], ["La", 0.0631, 0.835, 0.555], ["O", 0.3573, 0.3072, 0.2438], ["O", 0.4143, 0.9573, 0.6242], ["O", 0.7868, 0.9854, 0.4148], ["O", 0.5662, 0.9143, 0.323], ["O", 0.5216, 0.5055, 0.34], ["O", 0.2005, 0.2032, 0.3422], ["Nb", 0.7222, 0.605, 0.5944], ["O", 0.918, 0.7508, 0.7868], ["O", 0.7462, 0.4062, 0.717], ["O", 0.8272, 0.9767, 0.6492], ["O", 0.6937, 0.3861, 0.3541], ["O", 0.7176, 0.6621, 0.6657], ["La", 0.4211, 0.2045, 0.3858], ["Nb", 0.6429, 0.9406, 0.7009], ["O", 0.9538, 0.3219, 0.7657], ["O", 0.3369, 0.327, 0.6799], ["O", 0.3787, 0.1099, 0.5427], ["O", 0.4609, 0.3387, 0.7876], ["O", 0.5168, 0.9339, 0.502], ["O", 0.8458, 0.8127, 0.5678], ["O", 0.4862, 0.1388, 0.861], ["Nb", 0.7611, 0.4797, 0.4197], ["La", 0.62, 0.2012, 0.7729], ["O", 0.1906, 0.3114, 0.7896], ["O", 0.119, 0.0934, 0.7192], ["O", 0.5269, 0.7064, 0.4163], ["O", 0.7795, 0.7105, 0.2613], ["O", 0.7428, 0.8876, 0.75], ["O", 0.0405, 0.4726, 0.8631], ["La", 0.6062, 0.4359, 0.2668], ["La", 0.8236, 0.3673, 0.637], ["O", 0.0668, 0.0233, 0.2375], ["O", 0.3107, 0.5624, 0.7242], ["Nb", 0.1761, 0.214, 0.2665], ["La", 0.1191, 0.3449, 0.6993], ["O", 0.1111, 0.4851, 0.5391], ["O", 0.0033, 0.921, 0.4665], ["O", 0.7422, 0.4156, 0.8379], ["O", 0.6771, 0.1839, 0.5613], ["O", 0.2931, 0.9681, 0.3991], ["La", 0.2981, 0.1052, 0.654], ["O", 0.4858, 0.6002, 0.2408], ["La", 0.7722, 0.1759, 0.4682], ["O", 0.7843, 0.6601, 0.4186], ["La", 0.2691, 0.7361, 0.687], ["O", 0.6025, 0.4064, 0.6017], ["La", 0.4147, 0.8431, 0.4139], ["O", 0.8314, 0.4573, 0.2442], ["O", 0.5267, 0.1707, 0.2937], ["La", 0.6377, 0.8734, 0.8396], ["Nb", 0.4963, 0.0379, 0.559], ["La", 0.548, 0.4603, 0.8692], ["La", 0.2901, 0.9109, 0.8377], ["La", 0.5074, 0.5314, 0.72], ["O", 0.2983, 0.2875, 0.4478], ["O", 0.1914, 0.7189, 0.7753], ["O", 0.0165, 0.3242, 0.4362], ["O", 0.8849, 0.5964, 0.5862], ["O", 0.4067, 0.7934, 0.8651], ["O", 0.748, 0.6846, 0.886], ["O", 0.1929, 0.072, 0.8348], ["O", 0.5824, 0.3576, 0.456], ["La", 0.2895, 0.5782, 0.8231], ["La", 0.9946, 0.4599, 0.3067], ["O", 0.974, 0.2532, 0.6145], ["Nb", 0.9671, 0.8391, 0.2716], ["O", 0.8996, 0.974, 0.8587], ["O", 0.0697, 0.8069, 0.8878], ["O", 0.0832, 0.7024, 0.4844], ["La", 0.3319, 0.4817, 0.3905], ["La", 0.9472, 0.5314, 0.7725], ["O", 0.5177, 0.7883, 0.661], ["O", 0.9426, 0.8998, 0.3395], ["La", 0.4364, 0.3515, 0.5276], ["O", 0.8286, 0.2154, 0.318], ["Nb", 0.9201, 0.8145, 0.8587], ["O", 0.6952, 0.1302, 0.6848], ["O", 0.8619, 0.0595, 0.5204], ["O", 0.0486, 0.5242, 0.68], ["La", 0.0582, 0.7977, 0.4009], ["O", 0.2392, 0.61, 0.4331], ["Nb", 0.2654, 0.1883, 0.7774], ["Nb", 0.9383, 0.0813, 0.5911], ["O", 0.5894, 0.1112, 0.4001], ["La", 0.9311, 0.8653, 0.7044], ["Nb", 0.6387, 0.1095, 0.3259], ["H", 0.4014, 0.5094, 0.2362], ["H", 0.8464, 0.445, 0.2059], ["H", 0.5047, 0.643, 0.2043], ["H", 0.3034, 0.6122, 0.2875], ["H", 0.5537, 0.1314, 0.8841], ["H", 0.2889, 0.4263, 0.926], ["H", 0.7813, 0.394, 0.8693], ["H", 0.042, 0.5176, 0.8972]]}, "structure_after_r2scan": {"lattice_angstrom": [[11.0, 0.0, 0.0], [-5.5, 9.526, 0.0], [0.0, 0.0, 24.363]], "sites_fractional": [["Mo", 0.2557, 0.6944, 0.0616], ["S", 0.9215, 0.3599, 0.9967], ["S", 0.9231, 0.3605, 0.125], ["Mo", 0.4221, 0.0277, 0.0611], ["S", 0.0897, 0.6936, 0.9971], ["S", 0.0886, 0.6941, 0.1256], ["Mo", 0.2562, 0.1936, 0.0601], ["S", 0.9232, 0.8614, 0.9965], ["S", 0.921, 0.859, 0.1246], ["Mo", 0.422, 0.5275, 0.0597], ["S", 0.0887, 0.1943, 0.9961], ["S", 0.0908, 0.1959, 0.1242], ["Mo", 0.5885, 0.8611, 0.0605], ["S", 0.2553, 0.5299, 0.9965], ["S", 0.2565, 0.5269, 0.1251], ["Mo", 0.5904, 0.3602, 0.0603], ["S", 0.2553, 0.026, 0.9961], ["S", 0.2553, 0.0282, 0.125], ["Mo", 0.7552, 0.6942, 0.0598], ["S", 0.4248, 0.3603, 0.9964], ["S", 0.4239, 0.3613, 0.1233], ["Mo", 0.9224, 0.0273, 0.0609], ["S", 0.588, 0.6945, 0.9955], ["S", 0.5883, 0.6936, 0.1238], ["Mo", 0.7556, 0.1935, 0.0612], ["S", 0.4211, 0.8611, 0.9968], ["S", 0.4231, 0.8616, 0.1253], ["Mo", 0.9227, 0.5273, 0.061], ["S", 0.5895, 0.1928, 0.9966], ["S", 0.5893, 0.1944, 0.1254], ["Mo", 0.089, 0.8605, 0.0608], ["S", 0.7569, 0.5274, 0.996], ["S", 0.7549, 0.5283, 0.1243], ["Mo", 0.0897, 0.3618, 0.0605], ["S", 0.7559, 0.0276, 0.9964], ["S", 0.7555, 0.0265, 0.1251], ["La", 0.9426, 0.2162, 0.8453], ["La", 0.0052, 0.1117, 0.4191], ["O", 0.574, 0.5874, 0.5314], ["La", 0.7075, 0.8092, 0.482], ["O", 0.0863, 0.0752, 0.5872], ["La", 0.6462, 0.7714, 0.3394], ["O", 0.3346, 0.4383, 0.8953], ["O", 0.5152, 0.6118, 0.8076], ["O", 0.2176, 0.6035, 0.3399], ["O", 0.9392, 0.5556, 0.3932], ["O", 0.337, 0.0711, 0.7451], ["O", 0.71, 0.1071, 0.841], ["O", 0.5049, 0.9241, 0.7573], ["O", 0.0996, 0.8561, 0.6474], ["Nb", 0.0387, 0.5128, 0.4699], ["O", 0.0423, 0.7731, 0.2903], ["O", 0.808, 0.4166, 0.4747], ["O", 0.0846, 0.3321, 0.2674], ["La", 0.0428, 0.8327, 0.5511], ["O", 0.3443, 0.3324, 0.2403], ["O", 0.3997, 0.9498, 0.6251], ["O", 0.7569, 0.9787, 0.4115], ["O", 0.5148, 0.892, 0.3207], ["O", 0.5165, 0.4924, 0.3419], ["O", 0.1881, 0.1998, 0.3396], ["Nb", 0.7023, 0.6015, 0.5907], ["O", 0.9228, 0.761, 0.7857], ["O", 0.7331, 0.4046, 0.7138], ["O", 0.8006, 0.9671, 0.6458], ["O", 0.6931, 0.3719, 0.3531], ["O", 0.6996, 0.6568, 0.6627], ["La", 0.3857, 0.1843, 0.3875], ["Nb", 0.6276, 0.9359, 0.6991], ["O", 0.9286, 0.31, 0.7657], ["O", 0.3134, 0.3157, 0.6769], ["O", 0.3556, 0.0986, 0.5425], ["O", 0.4406, 0.3284, 0.7862], ["O", 0.4953, 0.9227, 0.5023], ["O", 0.8242, 0.8119, 0.565], ["O", 0.4733, 0.1339, 0.8617], ["Nb", 0.7285, 0.4747, 0.4179], ["La", 0.606, 0.1965, 0.769], ["O", 0.1693, 0.2971, 0.7943], ["O", 0.0995, 0.0847, 0.7207], ["O", 0.5021, 0.6998, 0.4124], ["O", 0.7581, 0.713, 0.2575], ["O", 0.7373, 0.8961, 0.749], ["O", 0.0322, 0.4698, 0.8645], ["La", 0.5955, 0.4263, 0.2706], ["La", 0.815, 0.3682, 0.6316], ["O", 0.0543, 0.0372, 0.2331], ["O", 0.2914, 0.5456, 0.725], ["Nb", 0.1644, 0.2235, 0.265], ["La", 0.0968, 0.3282, 0.7007], ["O", 0.026, 0.4512, 0.5373], ["O", 0.9773, 0.9173, 0.4636], ["O", 0.7344, 0.4073, 0.8356], ["O", 0.656, 0.1783, 0.5597], ["O", 0.2627, 0.9531, 0.3968], ["La", 0.2766, 0.093, 0.6535], ["O", 0.4463, 0.6182, 0.2537], ["La", 0.7425, 0.173, 0.4663], ["O", 0.7592, 0.6596, 0.4162], ["La", 0.2575, 0.7257, 0.6867], ["O", 0.5816, 0.4037, 0.5995], ["La", 0.3644, 0.8133, 0.4188], ["O", 0.8252, 0.4578, 0.2498], ["O", 0.491, 0.1633, 0.2948], ["La", 0.6276, 0.8659, 0.8374], ["Nb", 0.4758, 0.0288, 0.5588], ["La", 0.5525, 0.4641, 0.8633], ["La", 0.2839, 0.9031, 0.8345], ["La", 0.488, 0.5181, 0.7156], ["O", 0.2626, 0.2773, 0.4482], ["O", 0.1826, 0.707, 0.7756], ["O", 0.9762, 0.3251, 0.4218], ["O", 0.8663, 0.5955, 0.5809], ["O", 0.396, 0.7825, 0.8656], ["O", 0.7525, 0.6916, 0.8837], ["O", 0.1685, 0.0511, 0.8353], ["O", 0.5485, 0.3536, 0.4519], ["La", 0.2777, 0.5654, 0.8235], ["La", 0.9512, 0.4195, 0.3215], ["O", 0.9588, 0.2429, 0.6153], ["Nb", 0.9444, 0.8527, 0.2681], ["O", 0.8899, 0.9772, 0.8634], ["O", 0.0646, 0.8033, 0.8909], ["O", 0.0956, 0.7137, 0.478], ["La", 0.3158, 0.4721, 0.389], ["La", 0.9349, 0.5278, 0.7689], ["O", 0.4997, 0.7756, 0.6625], ["O", 0.9173, 0.912, 0.336], ["La", 0.4105, 0.3456, 0.5275], ["O", 0.7815, 0.1755, 0.3111], ["Nb", 0.9268, 0.8261, 0.8577], ["O", 0.678, 0.1242, 0.6824], ["O", 0.8476, 0.0656, 0.5157], ["O", 0.0338, 0.5155, 0.6791], ["La", 0.0261, 0.7952, 0.3953], ["O", 0.2286, 0.5731, 0.4504], ["Nb", 0.2437, 0.1738, 0.7788], ["Nb", 0.9161, 0.0721, 0.588], ["O", 0.555, 0.0944, 0.4003], ["La", 0.9109, 0.8573, 0.7005], ["Nb", 0.5942, 0.0864, 0.3256], ["H", 0.3938, 0.5167, 0.2455], ["H", 0.8726, 0.4998, 0.2158], ["H", 0.4657, 0.663, 0.2181], ["H", 0.2647, 0.6379, 0.3049], ["H", 0.5523, 0.1274, 0.8763], ["H", 0.2582, 0.3576, 0.9125], ["H", 0.7712, 0.3794, 0.8661], ["H", 0.0367, 0.5345, 0.8923]]}, "definitions": "The barrier for holes is the channel's valence edge less the insulator's, and that for electrons is the insulator's conduction edge less the channel's. By our own rule, the glass's valence edge passes over one filled level for every 20 anions, which in oxides usually puts it 0.2 to 0.7 eV under the highest, and with nitrogen can put it further. Its conduction edge passes over up to as many empty levels that are spread over fewer than ten atoms.", "run_times": ["r²SCAN and HSE06 on the channel in our DFT code, 2 runs (3 to 12 atoms): 8 to 30 s each on 16 vCPUs (AMD EPYC, Intel Xeon).", "melt, quench and vibrations of the glass with PET-MAD, 6 runs (95 atoms): 1,487 to 1,831 s each on 4 vCPUs (AMD EPYC, Intel Xeon).", "r²SCAN relaxation of the glass in our DFT code, 6 runs (95 atoms): 283 to 873 s each on 16 vCPUs (AMD EPYC, Intel Xeon).", "levels of the glass in our DFT code, once with HSE06 and twice with dielectric-dependent PBE0, 6 runs (95 atoms): 254 to 528 s each on 16 vCPUs (AMD EPYC, Intel Xeon).", "melt and quench of the film with PET-MAD, 16 runs (113 atoms): 694 to 1,954 s each on 4 vCPUs (AMD EPYC, Intel Xeon).", "relaxation of the sheet on the film with PET-MAD and D3, 16 runs (149 atoms): 241 to 1,990 s each on 4 vCPUs (AMD EPYC, Intel Xeon).", "r²SCAN+rVV10 relaxation of the stack in our DFT code, 16 runs (149 atoms): 72 to 165 s each on 16 vCPUs (AMD EPYC)."]}